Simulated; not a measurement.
{"formula": "Cs2SrCdSb2", "space_group": "Pmc2_1", "property": "refractive index and optical absorption", "method": {"name": "r²SCAN+rVV10 by independent particles, moved to HSE06's gap, without excitons, local fields, phonons or spin–orbit coupling", "program": "dft", "known_error": "In our tests on 54 crystals with direct gaps over 1.2 eV, it missed the refractive index measured below the gap by 3% on average, while Abbe numbers were about a quarter too high, and absorption near the edge was often only half the measured."}, "notes": ["If p, d or f levels of Sb form a band edge, spin–orbit coupling mixes them, which can brighten a weak or forbidden transition, though not one that parity forbids, and can shrink the spread between polarisations.", "The remaining notes are on the crystal's structure and ground state.", "Without spin–orbit coupling, a narrow gap in r²SCAN+rVV10 of a compound of Sb, Te, Hg or Tl can be too wide as well as too narrow.", "With spin–orbit coupling a gap in r²SCAN+rVV10 is usually too narrow, so it needn't be nearer the real one than the gap without."], "caution": "Some of these results are doubtful; see the notes after them.", "values": {"refractive_index_at_long_wavelengths": 3.06, "electronic_permittivity": 9.35, "refractive_index_at_589_nm": 3.81, "refractive_index_at_589_nm_by_polarisation": {"along a": 4.04, "along b": 3.59, "along c": 3.79}, "birefringence_at_long_wavelengths": 0.069, "birefringence_at_589_nm": 0.448, "abbe_number": null, "onset_of_direct_absorption_at_1_per_μm_eV": 1.09, "onset_above_band_gap_eV": 0.16, "onset_of_direct_absorption_at_10_per_μm_eV": 1.94, "direct_absorption_at_589_nm_per_μm": 13, "efficiency_of_an_ideal_solar_cell_0.5_μm_thick_by_direct_absorption_percent": 25.3}, "structure": {"cell": {"a": 5.084, "b": 10.579, "c": 8.264}, "sites": [["Cs", "2a", 0, 0.1597, 0], ["Cs", "2b", 0.5, 0.075, 0.3123], ["Sr", "2a", 0, 0.4639, 0.3233], ["Cd", "2b", 0.5, 0.3366, 0.6733], ["Sb", "2a", 0, 0.2138, 0.5735], ["Sb", "2b", 0.5, 0.3997, 0.0405]], "relaxed_in": "r²SCAN+rVV10", "starting_structure": "a calculated one, made by putting other elements into a structure from the Materials Project or the Crystallography Open Database and relaxing it with the learned potential PET-OMat"}, "ground_state": {"method": "r²SCAN+rVV10", "program": "dft", "energy_above_hull_meV_per_atom": 1, "magnetic_order": "none"}, "notes_on_the_results": {"notes": ["Every transition is moved up by 0.20 eV, which makes the least direct gap 0.93 eV, as in HSE06. That is also its band gap.", "The transition across r²SCAN+rVV10's least direct gap, at Γ, is weak: its Kane energy 2|p|²/m is 0.56 eV, as a mean over polarisations (0.00 along a, 0.00 along b and 1.7 along c). The first transition at that point whose mean Kane energy is 1 eV or more lies 0.88 eV higher.", "Some polarisation reaches 1 per μm at 1.02 eV, and at 1.26 eV all of them do, a spread of 0.24 eV. By axis, it is first reached at 1.05 eV along a, 1.26 eV along b and 1.02 eV along c.", "Up to 8 eV, the mean ε₂, smoothed by 0.1 eV, has a peak of 14 at 3.3 eV.", "Light of 589 nm lies above the direct gap, so the index there is the real part of a complex one, which we haven't tested and which can change fast with the wavelength. The mean index rises by 0.3557 from 656 to 486 nm, for an Abbe number of 7.9, which doesn't count, since the crystal absorbs at or near those wavelengths.", "Sunlight (AM1.5G) offers 51.9 mA/cm² above the band gap of 0.93 eV, of which a film 500 nm thick on a mirror, with no reflection at its front, absorbs 43.2. With only the radiative loss of a perfect absorber with that gap, a film's efficiency would be 25.3%.", "Spin–orbit coupling, which is left out, narrows the least direct gap by 0.16 eV, and may move the onsets by as much.", "The onsets share the error of HSE06's gap. In our tests on 27 semiconductors to which it gave under 1 eV, HSE06 missed the measured gap by 0.2 eV on average."]}, "run_times": {"this_property": ["HSE06 single point (12 atoms, 32 k-points): 18 s on 32 vCPUs (Intel Xeon).", "r²SCAN+rVV10 single point with independent-particle optics (12 atoms, 90 k-points, 45-point k-mesh for the optics, 164 bands, k·p interpolation between the k-points): 2.0 min on 4 vCPUs (Intel Xeon).", "r²SCAN+rVV10 single point with independent-particle optics (12 atoms, 90 k-points, 1 k-point for the optics, 31 empty bands): 78 s on 4 vCPUs (Intel Xeon).", "Together these used 23 vCPU-minutes."]}}